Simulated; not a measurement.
{"reaction": "[Sn(OH)₆]²⁻ + C₂H₂O₄ ⇌ [Sn(C₂O₄)(OH)₄]²⁻ + 2 H₂O", "what": "Exchange of hydroxide, oxide or water for C₂H₂O₄, to give Sn(IV) with 1 × oxalate, at a net charge of −2", "ligand": {"name": "oxalate", "as_a_neutral_molecule": "C₂H₂O₄", "SMILES_without_its_movable_protons,_and_with_its_donors_numbered": "[O-:1]C(=[O:2])C([O-:3])=[O:4]"}, "about": "An equilibrium in water at 25 °C and infinite dilution, of the sort that decides what wet etches, cleans and polishes dissolve and keep in solution. A complex here has one central atom, and is given in its lowest form found, with whatever number of bound waters that has. Ions and ligands are crossed to fill series, so many of these species would really precipitate, polymerise or react further, or form too slowly to be seen, and none of that is considered.", "series": ["Exchange of hydroxide, oxide or water for C₂H₂O₄, to give M(IV) with 1 × oxalate, at a net charge of −2", "Exchange of hydroxide, oxide or water for L, with a charge of 0, to give Sn(IV) with 1 × L, at a net charge of −2", "Exchange of hydroxide, oxide or water for C₂H₂O₄, to give Sn(IV) with n × oxalate, at a net charge of −2", "Exchange of hydroxide, oxide or water for C₂H₂O₄, to give Sn(IV) with 1 × oxalate, at a net charge of q"], "method": {"solvent": "There are two models of the water, both inside a continuum. The fuller one gives each solute 12 explicit outer waters, beyond any that are bound to its centre. The other has no outer waters. The continuum has no hydrogen bonds, and hydrates small or highly charged ions too weakly, so without outer waters a reaction that neutralises charge is often too favourable by many powers of ten.", "structures": "The learned potential OrbMol-v2, with a cheap continuum and corrections from DFT, searched the number of bound waters, the donors, the protons' places, the shape and the conformation. The lowest forms were then relaxed in B3LYP-D4 by PySCF, in C-PCM water with SMD's radii, with def2-SVP on H to F, def2-TZVP on heavier atoms (less the main groups' f functions), and diffuse functions on N, chalcogens and halogens. They were ranked by their free energy in ωB97M-V, the main method, less 8 kJ/mol for each bound water, which is our estimate of its gain from outer waters. The lowest was given outer waters, as were any close second and any likely form with one or two more bound waters, which may last only among outer ones. The lowest of those was then taken, by that method and the potential's vibrations, or by DFT's own where those were in doubt. It's used in every method. The model with no outer waters uses the form from which that cluster was begun, which needn't be its own lowest. Except under its clusters, a species is described below as it is with no outer waters.", "outer_waters": "The learned potential searched about 250 arrangements of the outer waters on that form, and B3LYP-D4 relaxed the whole of the likeliest cluster in which the solute keeps its protons and ligands. Its vibrations are from one-sided differences of DFT's forces, less the potential's estimate of their anharmonic error. A solute X has the chemical potential of X(H₂O)₁₂, less that of (H₂O)₁₂ at a twelfth of the liquid's concentration. One minimum so stands for the liquid's many arrangements. Bound waters may come off as it relaxes, which leaves more than 12 outer ones, and those further ones are subtracted at water's own chemical potential. The solute's conformation isn't searched again among the waters, so it may keep an inner hydrogen bond that they would really open. A free ligand, or an ion with only water's ligands, usually has the mean of two or three independent searches. Any CCSD(T) value with outer waters is ωB97M-V's, plus what CCSD(T) changes in the reaction without them, in which each proton is for this counted as H₃O⁺ less H₂O. There is none if a species has another form among the waters.", "free_energies": "All methods share the terms for nuclear motion: a rigid rotor with B3LYP-D4's unscaled harmonic vibrations, from differences of its forces, with Grimme's free-rotor entropy for modes under about 100 cm⁻¹. Small imaginary wavenumbers, which waters' nearly free turns often give, count as real. The terms include the spin's multiplicity and the symmetry number, which for a complex and its clusters is that of its donors on the nearest ideal polyhedron, halved if it's chiral and its ligand isn't. A linear complex has the whole molecule's, if that is larger. Other forms, conformers and orbital degeneracy aren't counted. Solutes are at 1 mol/L, and water is the pure liquid.", "energies": "Final energies are single points by PySCF, in the def2-TZVPD basis with density fitting, in SMD's continuum of water at 25 °C, with SMD18's radii for Br and I and at least 2 Å for each metal. Elements past Kr have def2's scalar-relativistic core potentials, and there is no other relativity, no spin–orbit coupling and no counterpoise correction. The second continuum is C-PCM, with 1.2 times the van der Waals radii (1.32 Å for H, and at least 2.4 Å for metals) and no surface tensions. The values in a vacuum are on the same structures. There most ions with two or more negative charges don't bind their last electrons, which only the basis holds in. CCSD(T) is a composite estimate of its basis limit in a vacuum, with ωB97M-V's solvation energy added: Hartree–Fock in quadruple zeta, MP2's correlation extrapolated from triple and quadruple zeta (both by PySCF), and Psi4's DLPNO-CCSD(T) less its local MP2 in triple zeta, with its normal cut-offs, but for a tight one on pairs and looser ones on triples. The bases are jun-cc-pV(n+d)Z for H, B to F and Al to Cl, cc-pwCVnZ for the d block, and aug-cc-pwCVnZ less its highest diffuse shell for the heavier p block, with core potentials from Cu on. The d block's outer cores and the heavier p block's d shells are correlated, and other cores are frozen. On 14 small reactions of ours, the local approximation was 0.014 eV (0.6% of their mean size) from canonical CCSD(T) on average, and at most 0.04 eV (3%), and bound every complex a little too weakly.", "water": "With outer waters, a water molecule's chemical potential is the step from (H₂O)₁₂ to (H₂O)₁₃, by the means of about 16 searches of each. Without them, it's that of one molecule in the continuum, at 55.34 mol/L.", "properties": "Charges, spins and Wiberg's bond orders are of ωB97M-V's orbitals in SMD, in intrinsic atomic orbitals that are built on the free atoms' Hartree–Fock orbitals. The frontier levels are that calculation's too, where the lowest empty one is often a diffuse state, and the dipole is about the centre of mass.", "tests": "Of 464 species that were searched again with twice the starts, 13 came out over 14 kJ/mol lower with outer waters, which is 2.5 powers of ten in a constant, and 13 as much higher. The largest fall was 25 kJ/mol. Of 925 searches of outer waters on ions that had several, 1 ended over 25 kJ/mol above their middle one, or the lower of two. Such a stray is left out, but wouldn't be noticed in a complex with a ligand, which nearly always has only one. In 189 reactions with no outer waters, ωB97M-V/def2-QZVPPD was 2.9 kJ/mol from the main method on average (4.2% of their free energies' mean size). In 189 reactions with no outer waters, ωB97M-V by Psi4 was 0.9 kJ/mol from the main method on average (1.3% of their free energies' mean size).", "runs": "The runs below include those on rival forms, whose warnings needn't apply to the forms that are used."}, "results": [{"model": "with 12 outer waters", "equation": "[Sn(OH)₆]²⁻ + C₂H₂O₄ ⇌ [Sn(C₂O₄)(OH)₄]²⁻ + 2 H₂O", "known_error": "We found too few measured constants of this sort to check it. As a rough guide, this is the check of our binding constants. Against 553 binding constants that were measured, or follow from measured constants, ωB97M-V's values with 12 outer waters were 2.5 powers of ten off on average (50% of their mean size), with a mean error of +1.8.", "scatter": "Independent searches of one solute's outer waters scatter by about 6 kJ/mol, which here is a standard deviation of about 1.3 in the value.", "log₁₀ K of exchange": {"ωB97M-V": 16.5, "PBE0-D3(BJ)": 16.5, "r²SCAN-D4": 14.3, "CCSD(T)": 16.9}, "agreement": "The 4 methods agree in sign, and span 2.6, or 16% of ωB97M-V's value. They share the structures and the model of the water, whose errors aren't in that spread."}, {"model": "with no outer waters", "equation": "[Sn(OH)₆]²⁻ + C₂H₂O₄ ⇌ [Sn(C₂O₄)(OH)₄]²⁻ + 2 H₂O", "known_error": "We found too few measured constants of this sort to check it. As a rough guide, this is the check of our binding constants. Against 553 binding constants that were measured, or follow from measured constants, ωB97M-V's values with no outer waters were 9.3 powers of ten off on average (185% of their mean size), with a mean error of +9.3.", "log₁₀ K of exchange": {"ωB97M-V": 23.4, "PBE0-D3(BJ)": 23.9, "r²SCAN-D4": 23.0, "LC-ωPBE-D3(BJ)": 24.4, "CCSD(T)": 23.7}, "agreement": "The 5 methods agree in sign, and span 1.4, or 6% of ωB97M-V's value. They share the structures and the model of the water, whose errors aren't in that spread.", "in_another_continuum": {"ωB97M-V in C-PCM": 26.8}}], "free_energy's_parts_kJ_per_mol": {"ωB97M-V energy in a vacuum": -227.5, "ωB97M-V SMD solvation": 107.5, "B3LYP-D4 nuclear motion, with spin and symmetry": -13.6, "total with no outer waters": -133.6, "ωB97M-V change to the model with outer waters": 39.1, "total with 12 outer waters": -94.4}, "second_search": {"about": "The species were searched again, with twice the starts and other random numbers, and their outer waters once more. The record's other values are the first search's.", "equation": "[Sn(OH)₆]²⁻ + C₂H₂O₄ ⇌ [Sn(C₂O₄)(OH)₄]²⁻ + 2 H₂O", "ωB97M-V's log₁₀ K of exchange": {"with 12 outer waters": 16.1, "with no outer waters": 23.5}, "ωB97M-V_free_energy_above_the_first_search's_form_with_no_outer_waters_kJ_per_mol": {"[Sn(OH)₆]²⁻": 0.2, "C₂H₂O₄": -0.1, "[Sn(C₂O₄)(OH)₄]²⁻": -0.5}}, "species": [{"species": "[Sn(OH)₆]²⁻", "spin": "singlet", "coordination_number": 6, "shape": "octahedral", "bonds_to_the_centre": [{"donor": "OH", "B3LYP-D4_lengths_Å": [2.088, 2.088, 2.088, 2.101, 2.101, 2.102], "ωB97M-V_bond_orders": [0.5, 0.5, 0.5, 0.49, 0.49, 0.49]}], "ωB97M-V_charges_e": {"Sn": 1.9, "OH, on average": -0.65}, "most_positive_proton": {"on": "O", "ωB97M-V_charge_e": 0.371, "B3LYP-D4_bond_length_Å": 0.969}, "ωB97M-V_levels_eV": {"highest filled": -9.989, "lowest empty": 0.61}, "ωB97M-V_dipole_D": 6.1, "ωB97M-V_SMD_solvation_energy_kJ_per_mol": -931.0, "CCSD_T1_diagnostic": 0.016, "B3LYP-D4_zero_point_energy_kJ_per_mol": 197.1, "B3LYP-D4_symmetric_stretch_of_the_bonds_to_the_centre_cm⁻¹": 502, "symmetry_number": 24, "searched": {"relaxations by the learned potential": 264, "constitutions ranked by DFT": 5, "forms that DFT began to relax": 5}, "its_clusters_with_outer_waters": [{"hydrogen_bonds_given_to_the_outer_waters": 6, "hydrogen_bonds_taken_from_them": 10, "ωB97M-V_charge_on_them_e": -0.72, "B3LYP-D4_bonds_to_the_centre_Å": {"OH": [2.075, 2.079, 2.095, 2.101, 2.102, 2.108]}, "ωB97M-V_chemical_potential_less_that_with_no_outer_waters_kJ_per_mol": -36.4}, {"hydrogen_bonds_given_to_the_outer_waters": 5, "hydrogen_bonds_taken_from_them": 10, "ωB97M-V_charge_on_them_e": -0.75, "B3LYP-D4_bonds_to_the_centre_Å": {"OH": [2.063, 2.078, 2.1, 2.107, 2.107, 2.112]}, "ωB97M-V_chemical_potential_less_that_with_no_outer_waters_kJ_per_mol": -35.8}, {"hydrogen_bonds_given_to_the_outer_waters": 6, "hydrogen_bonds_taken_from_them": 10, "ωB97M-V_charge_on_them_e": -0.72, "B3LYP-D4_bonds_to_the_centre_Å": {"OH": [2.079, 2.08, 2.092, 2.097, 2.098, 2.111]}, "ωB97M-V_chemical_potential_less_that_with_no_outer_waters_kJ_per_mol": -33.5}]}, {"species": "C₂H₂O₄", "spin": "singlet", "the_ligands'_movable_protons_are_on": {"carboxyl O": 2}, "most_positive_proton": {"on": "O", "ωB97M-V_charge_e": 0.444, "B3LYP-D4_bond_length_Å": 0.978}, "ωB97M-V_most_negative_donor's_charge_e": -0.55, "ωB97M-V_levels_eV": {"highest filled": -10.83, "lowest empty": 0.26}, "ωB97M-V_dipole_D": 4.28, "ωB97M-V_SMD_solvation_energy_kJ_per_mol": -45.9, "CCSD_T1_diagnostic": 0.0162, "B3LYP-D4_zero_point_energy_kJ_per_mol": 126.8, "symmetry_number": 1, "searched": {"relaxations by the learned potential": 176, "constitutions ranked by DFT": 1, "forms that DFT began to relax": 4}, "its_clusters_with_outer_waters": [{"hydrogen_bonds_given_to_the_outer_waters": 2, "hydrogen_bonds_taken_from_them": 3, "ωB97M-V_charge_on_them_e": 0.19, "ωB97M-V_chemical_potential_less_that_with_no_outer_waters_kJ_per_mol": -1.9}, {"hydrogen_bonds_given_to_the_outer_waters": 2, "hydrogen_bonds_taken_from_them": 2, "ωB97M-V_charge_on_them_e": 0.16, "ωB97M-V_chemical_potential_less_that_with_no_outer_waters_kJ_per_mol": -6.9}, {"hydrogen_bonds_given_to_the_outer_waters": 2, "hydrogen_bonds_taken_from_them": 4, "ωB97M-V_charge_on_them_e": 0.23, "ωB97M-V_chemical_potential_less_that_with_no_outer_waters_kJ_per_mol": -8.8}]}, {"species": "[Sn(C₂O₄)(OH)₄]²⁻", "spin": "singlet", "coordination_number": 6, "shape": "octahedral", "opposite_each_other": ["OH and OH", "OH and carboxyl O of C₂O₄", "OH and carboxyl O of C₂O₄"], "bonds_to_the_centre": [{"donor": "carboxyl O of C₂O₄", "B3LYP-D4_lengths_Å": [2.192, 2.192], "ωB97M-V_bond_orders": [0.33, 0.33]}, {"donor": "OH", "B3LYP-D4_lengths_Å": [2.047, 2.047, 2.052, 2.053], "ωB97M-V_bond_orders": [0.56, 0.56, 0.56, 0.56]}], "ωB97M-V_charges_e": {"Sn": 1.94, "C₂O₄": -1.51, "OH, on average": -0.61}, "most_positive_proton": {"on": "O", "ωB97M-V_charge_e": 0.384, "B3LYP-D4_bond_length_Å": 0.97}, "ωB97M-V_levels_eV": {"highest filled": -9.891, "lowest empty": 0.574}, "ωB97M-V_dipole_D": 10.36, "ωB97M-V_SMD_solvation_energy_kJ_per_mol": -807.8, "CCSD_T1_diagnostic": 0.0167, "B3LYP-D4_zero_point_energy_kJ_per_mol": 202.3, "symmetry_number": 2, "searched": {"relaxations by the learned potential": 220, "constitutions ranked by DFT": 9, "forms that DFT began to relax": 8}, "B3LYP-D4_harmonic_wavenumbers_cm⁻¹": "56 63 102 135 141 155 167 184 190 193 200 225 227 229 237 239 353 462 491 506 522 526 532 585 781 801 809 835 840 853 901 1315 1416 1682 1689 3792 3792 3794 3796", "B3LYP-D4_atoms_Å": "Sn 0.000 0.000 0.000; O 0.345 -2.134 0.360; C -0.392 -2.966 -0.284; O -0.331 -4.192 -0.189; C -1.439 -2.319 -1.258; O -1.442 -1.036 -1.286; O -2.177 -3.047 -1.923; O -0.536 1.814 -0.783; O 1.422 -0.230 -1.462; O -1.519 -0.046 1.380; O 1.339 0.506 1.464; H -1.258 2.197 -0.261; H 1.549 0.612 -1.925; H -1.210 0.337 2.216; H 2.226 0.589 1.082", "its_clusters_with_outer_waters": [{"hydrogen_bonds_given_to_the_outer_waters": 4, "hydrogen_bonds_taken_from_them": 9, "ωB97M-V_charge_on_them_e": -0.49, "B3LYP-D4_bonds_to_the_centre_Å": {"carboxyl O of C₂O₄": [2.178, 2.179], "OH": [2.038, 2.042, 2.063, 2.067]}, "ωB97M-V_chemical_potential_less_that_with_no_outer_waters_kJ_per_mol": -20.0}], "the_first_cluster's_B3LYP-D4_atoms_Å": "Sn 0.000 0.000 0.000; O -0.106 -2.017 0.815; C -0.733 -2.900 0.119; O -0.923 -4.063 0.463; C -1.296 -2.388 -1.247; O -1.109 -1.143 -1.488; O -1.876 -3.178 -1.994; O -0.045 1.672 -1.165; O 1.760 -0.616 -0.885; O -1.850 0.382 0.840; O 0.933 0.689 1.681; H -0.945 2.049 -1.206; H 2.008 0.006 -1.599; H -1.737 0.683 1.765; H 1.838 0.343 1.765; O 0.999 -4.147 -3.866; H 0.400 -4.784 -3.398; H 1.586 -4.699 -4.403; O -0.967 1.099 3.515; H -0.148 0.980 2.965; H -1.012 2.050 3.695; O -0.733 -5.704 -2.439; H -0.229 -6.050 -1.663; H -1.216 -4.916 -2.110; O 1.925 1.434 -2.951; H 2.582 2.123 -2.770; H 1.145 1.666 -2.381; O 3.500 -0.834 1.149; H 4.433 -0.852 0.891; H 2.979 -0.761 0.304; O -3.621 -1.624 0.995; H -4.464 -1.205 1.221; H -2.967 -0.874 0.928; O 2.572 -4.806 0.306; H 2.390 -4.229 1.083; H 2.544 -4.182 -0.464; O -2.679 -3.538 2.773; H -3.054 -2.836 2.190; H -1.987 -3.935 2.216; O 2.070 -2.918 2.317; H 2.690 -2.229 1.984; H 1.214 -2.641 1.929; O -2.900 2.289 -0.765; H -2.615 1.613 -0.095; H -3.025 3.105 -0.260; O 2.495 -3.066 -1.782; H 1.929 -3.382 -2.523; H 2.137 -2.188 -1.494; O 0.738 -6.704 -0.316; H 1.262 -7.474 -0.586; H 1.408 -6.018 -0.052"}], "run_times": ["a search by a learned potential (OrbMol-v2, with a cheap continuum), with single points by B3LYP-D4 in C-PCM water in PySCF, 3 runs (3 to 13 atoms): 18 to 76 s each on 8 vCPUs (AMD EPYC).", "relaxation of the likeliest forms by B3LYP-D4 in C-PCM water, in PySCF, 4 runs (13 to 18 atoms): 133 to 455 s each on 8 vCPUs (AMD EPYC, Intel Xeon).", "a search by a learned potential (OrbMol-v2, with a cheap continuum), with single points and forces by B3LYP-D4 in C-PCM water in PySCF (13 atoms): 128 s on 8 vCPUs (AMD EPYC).", "relaxation of the likeliest forms by B3LYP-D4 in C-PCM water, in PySCF, 3 runs (3 to 8 atoms): 17 to 96 s each on 4 vCPUs (AMD EPYC, Intel Xeon).", "vibrations by B3LYP-D4 in C-PCM water, in PySCF, 3 runs (3 to 8 atoms): 5 to 92 s each on 4 vCPUs (AMD EPYC, Intel Xeon).", "def2-TZVPD single points in PySCF, in four functionals in SMD water, and in ωB97M-V also in C-PCM and a vacuum, 21 runs (3 to 15 atoms): 11 to 562 s each on 4 vCPUs (AMD EPYC, Intel Xeon).", "vibrations by B3LYP-D4 in C-PCM water, in PySCF, 4 runs (13 to 15 atoms): 118 to 265 s each on 16 vCPUs (AMD EPYC, Intel Xeon).", "a search of outer waters by a learned potential (OrbMol-v2, with a cheap continuum), 10 runs (44 to 51 atoms): 429 to 1,540 s each on 32 vCPUs (AMD EPYC, Intel Xeon).", "relaxation with outer waters by B3LYP-D4 in C-PCM water, in PySCF, 10 runs (44 to 51 atoms): 292 to 1,184 s each on 16 vCPUs (AMD EPYC, Intel Xeon).", "vibrations with outer waters by B3LYP-D4 in C-PCM water, in PySCF, 16 runs (44 to 51 atoms): 1,124 to 3,312 s each on 32 vCPUs (AMD EPYC, Intel Xeon).", "def2-TZVPD single points in PySCF, in three functionals in SMD water, 8 runs (44 to 49 atoms): 506 to 1,140 s each on 16 vCPUs (AMD EPYC, Intel Xeon).", "a search by a learned potential (OrbMol-v2, with a cheap continuum), with single points and forces by B3LYP-D4 in C-PCM water in PySCF, 3 runs (13 to 18 atoms): 158 to 327 s each on 16 vCPUs (AMD EPYC, Intel Xeon).", "def2-TZVPD single points in PySCF, in three functionals in SMD water, 2 runs (51 atoms): 719 to 1,009 s each on 32 vCPUs (AMD EPYC).", "a search by a learned potential (OrbMol-v2, with a cheap continuum), with single points by B3LYP-D4 in C-PCM water in PySCF (8 atoms): 84 s on 16 vCPUs (AMD EPYC)."]}